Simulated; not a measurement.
{"formula": "SrSe", "space_group": "Fm-3m", "property": "the electronic permittivity and Born charges in a chosen functional, on the same structure", "method": {"name": "the electrons' response, starting from the crystal as relaxed in r²SCAN+rVV10", "program": "our DFT code", "settings": {"functional": "pbesol"}, "run_in": "PBEsol", "as_run": ["Our DFT code calculated the response to a field by perturbation theory in PBEsol, on the structure from r²SCAN+rVV10."], "by_quantity": ["birefringence: PBEsol, on the structure from r²SCAN+rVV10, of the electrons alone, at long wavelengths; in size", "electronic permittivity: PBEsol, on the structure from r²SCAN+rVV10", "refractive index: PBEsol, on the structure from r²SCAN+rVV10, of the electrons alone, at long wavelengths"], "in_general": "Perturbation theory in the chosen functional, with no U, gives the electrons' response to a uniform field, with local fields and exchange and correlation. The structure and magnetic order stay the ground state's, so a difference between functionals is the electrons' alone. Against about 20 crystals' measurements, the mean permittivity in PBEsol was typically 10% high, in r²SCAN 4% high and in HSE06 2% off, more at narrow gaps. Our DFT code, or in a repeat VASP, gives the permittivity and the Born charges, and our own scripts impose the crystal's symmetry and the charges' sum rule, and take square roots for the indices."}, "notes": ["Our DFT code calculated the response to a field by perturbation theory in PBEsol, on the structure from r²SCAN+rVV10."], "structure": {"cell": {"a": 6.242}, "sites": [["Sr", "4a", 0, 0, 0], ["Se", "4b", 0.5, 0.5, 0.5]], "relaxed_in": "r²SCAN+rVV10", "starting_structure": "a measured one from the Crystallography Open Database"}, "values": {"electronic_permittivity_in_PBEsol": 5.34, "refractive_index_in_PBEsol": 2.31, "birefringence_in_PBEsol": 0}, "notes_on_the_results": {"notes": ["Electronic permittivity ε∞, with the ions held: 5.34. Well below the gap and above the vibrations, the mean gives a refractive index of 2.310.", "Born charges in e, as means over directions: Sr +2.39, Se −2.39."]}, "run_times": {"this_calculation": ["Our DFT code, PBEsol single point (2 atoms, 5×5×5 k-mesh): 3 s on 4 vCPUs (Intel Xeon).", "Our DFT code, PBEsol DFPT permittivity and Born charges with their ground state (2 atoms, 5×5×5 k-mesh, 6×6×6 k-mesh for the field's response in a reduced basis): 5 s on 4 vCPUs (AMD EPYC).", "Together these used 32 vCPU-seconds."]}}